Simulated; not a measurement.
{"formula": "HfMo2", "space_group": "Fd-3m", "property": "relaxed structure and ground state", "method": {"name": "MS2", "program": "VASP 6.6.1", "in_general": "The crystal is relaxed with density functional theory in VASP, a plane-wave PAW code, using MS2, a meta-GGA functional, with spin. DFT starts from a learned potential's guess (PET-MAD or PET-OMat) where that lies near the starting structure, and from the starting structure too where the guess goes far. A few collinear magnetic orders are tried wherever a moment survives, and the relaxation keeps the starting symmetry unless such an order lowers it. All this is at 0 K, for perfectly ordered crystals, without zero-point energy, spin–orbit coupling, a Hubbard U or long-range dispersion forces. VASP gives the energies, forces and stresses, and our own optimiser moves the atoms and the cell, with the stress corrected for the finite cutoff. In our tests, runs on one structure settled in states up to 0.17 eV per atom apart, and volumes were up to 8% too small."}, "structure": {"origin_choice": 2, "cell": {"a": 7.507}, "sites": [["Hf", "8a", 0.125, 0.125, 0.125], ["Mo", "16d", 0.5, 0.5, 0.5]], "relaxed_in": "MS2", "starting_structure": "a measured one from the Crystallography Open Database", "before_relaxation": {"space_group": "Fd-3m", "origin_choice": 2, "cell": {"a": 7.545}, "sites": [["Hf", "8a", 0.125, 0.125, 0.125], ["Mo", "16d", 0.5, 0.5, 0.5]]}}, "values": {"volume_Å3_per_atom": 17.63, "density_g_per_cm3": 11.63, "formation_energy_eV_per_atom": -0.12, "band_gap_eV": 0.0, "magnetic_order": "none"}, "measured": ["Measured at an unlisted temperature: a = 7.545 Å (Rapp, Journal of the Less-Common Metals 21, 27, 1970; COD 1522747). The relaxed volume is 1.5% smaller."], "notes_on_the_results": {"notes": ["Relaxed HfMo₂: space group Fd-3m, 6 atoms in the primitive cell, 17.63 Å³ per atom, 11.63 g/cm³", "Neighbours: Hf has 12 Mo at 3.11 Å and 4 Hf at 3.25 Å. Mo has 6 Mo at 2.65 Å and 6 Hf at 3.11 Å [icosahedron].", "Formation energy: −0.120 eV per atom, from hcp Hf (space group P6_3/mmc) and bcc Mo (space group Im-3m).", "Magnetism: no moments. No lower state came from starting with parallel spins.", "Band gap (MS2): none, so it is a metal. The density of states at the Fermi level, averaged over about 0.1 eV, is 0.49 per eV per atom."]}, "run_times": {"this_calculation": ["VASP, MS2 single point, 4 runs (6 atoms): from 42 s (6×6×6 k-mesh, light settings) to 85 s (6×6×6 k-mesh, spin-polarised, light settings) on 4 vCPUs (Intel Xeon), summing to 4.0 min.", "The learned potential PET-OMat, finite-difference Hessian to precondition DFT's relaxation (6 atoms): 11 s on 4 vCPUs (AMD EPYC).", "VASP, MS2 relaxation (6 atoms, 6×6×6 k-mesh, 3 steps): 2.2 min on 4 vCPUs (Intel Xeon).", "VASP, MS2 single point with band energies (6 atoms, 432 k-points, bands at 45 k-points): 3.3 min on 4 vCPUs (Intel Xeon).", "Together these used 39 vCPU-minutes."]}}